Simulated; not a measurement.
{"material": "PtSn₂", "family": "alloyed compounds of solder joints and wire bonds", "design": {"compound": "PtSn2", "pad_additive": "none", "pad_percent": 50, "solder_additive": "none", "solder_percent": 30}, "formula": "PtSn2", "started_from": "a measured structure of the plain compound (Durussel et al., Journal of Alloys and Compounds 215, 175, 1994; Crystallography Open Database 1539835)", "space_group_of_that_start": "Fm-3m", "method": "r²SCAN, at 0 K, with the cell and atoms relaxed and without spin–orbit coupling", "check_against_measurements": {"summary": "For plain compounds the change of volume passed its check against diffraction, where differences between two missed by 1.6 percentage points (root mean square, 106 crystals), or 2.1 for those of Fe and Co (19). So did an additive's effect on it in alloys without Fe or Co, missing by 0.8 in 10 series. The heat was compared with calorimetry on 52 crystals, and on 11 additions, whose effects it missed by 3.7 kJ for each mole of atoms, against a bar of 2.5, and the energy above rivals is unchecked.", "properties": {"change of volume": {"bar": "missed, with an error in an additive's effect of 1.01 percentage points in alloys with Fe or Co, the only ones that missed, against a bar of 1 and 1.7 for predicting no change", "least_change_taken_as_resolved": "2.2 percentage points"}, "heat of reaction": {"bar": "missed, with an error in a change of 11 kJ for each mole of atoms, against a bar of 8 and 27 for predicting no change", "least_change_taken_as_resolved": "11.1 kJ/mol of atoms"}}}, "warnings": "The compound is in the lowest of the ordered structures that were tried, which isn't always the one that is known, and it may form only when hot or under pressure. Most measured compounds of Cu, Ni, Fe and Co give out more heat than is calculated, so a positive heat needn't mean that one doesn't form. The rivals are the elements and a list of binary compounds, calculated in the same way, with no solid solutions or ternary compounds. Phonons aren't tested.", "volume_change_on_forming_from_the_solid_elements_percent": -3.36, "heat_of_formation_kJ_per_mole_of_atoms": -50.39, "energy_above_its_rivals_kJ_per_mole_of_atoms": -2.26, "rivals_lowest_mixture_by_shares_of_the_atoms": {"Pt2Sn3": 0.667, "PtSn4": 0.333}, "largest_move_of_an_atom_on_relaxing_angstrom": 0.0, "largest_strain_of_the_cells_shape_percent": 0.0, "passes_the_test_of_stability": true, "test_of_stability": "On relaxing, no atom moves by over 0.6 Å and the cell's shape strains by at most 12%. The crystal also lies at most 5 kJ for each mole of atoms above its rivals, or, if the compound without additives already lies above its own rivals, at most 5 kJ more than that.", "volume_cubic_angstrom_per_atom": 22.683, "density_g_per_cm3": 10.554, "structure_before_relaxing": {"cell_angstrom": [[0.0, 3.2195, 3.2195], [3.2195, 0.0, 3.2195], [3.2195, 3.2195, 0.0]], "symbols": ["Pt", "Sn", "Sn"], "fractional_positions": [[0.0, 0.0, -0.0], [0.25, 0.25, 0.25], [0.75, 0.75, 0.75]]}, "structure_after_relaxing": {"cell_angstrom": [[0.0, 3.2404, 3.2404], [3.2404, 0.0, 3.2404], [3.2404, 3.2404, 0.0]], "symbols": ["Pt", "Sn", "Sn"], "fractional_positions": [[0.0, 0.0, -0.0], [0.25, 0.25, 0.25], [0.75, 0.75, 0.75]]}, "unused_percentage": "Where the design's additive is \"none\", nothing is added, and the percentage beside it has no effect.", "run_times": ["r²SCAN relaxation of the cell, 2 runs (3 atoms): 19 to 32 s each on 4 vCPUs (Intel Xeon).", "r²SCAN bands in the DFT code (3 atoms): 5 s on 16 vCPUs (AMD EPYC)."]}